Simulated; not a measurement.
{"title": "On fluorinated bixbyite In₂O₃(111), with 3.4 F per nm², one In atom takes 1 NH₂ in exchange for the surface's halide", "sort": "ligand exchange", "process": "A model of a step in thermal atomic layer etching. Materials and reagents are varied systematically, so this pair needn't be a known or workable etch.", "surface": "fluorinated bixbyite In₂O₃(111), with 3.4 F per nm². The reacting atom is one of the top In atoms, chosen for its bonds to F. It starts with 3 O and 3 F as neighbours, of which no F is terminal.", "notation": "Each energy is that of its equation's right side less the left, so it's negative where energy is released. What isn't in square brackets is a gas.", "series": [{"series": "On fluorides and fluorinated surfaces, a metal atom takes 1 NH₂ in exchange for the surface's halide", "what_changes": "the surface", "here": "fluorinated bixbyite In₂O₃(111), with 3.4 F per nm²"}, {"series": "On fluorinated bixbyite In₂O₃(111), with 3.4 F per nm², one In atom takes 1 of an anionic ligand in exchange for the surface's halide", "what_changes": "the ligand", "here": "NH₂"}, {"series": "On fluorinated bixbyite In₂O₃(111), with 3.4 F per nm², one In atom takes one NH₂ after another", "what_changes": "their number", "here": 1}], "method": {"slab": "The slab was cut from the bulk crystal, with 3 trilayers, of which the lowest is held. Some of the top layer's O were each exchanged for two F, at places that were sought with the learned potential PET-MAD and ranked in r²SCAN+rVV10. Its back has the same ending, which is held too. For this record DFT relaxed all but the 43 held atoms of the slab's 126 (In₄₈O₆₆F₁₂), in a periodic cell of 14.32 by 14.32 Å at 120° (1.78 nm²) that is 27.5 Å high.", "dft": "Plane-wave PAW DFT in our DFT code, with a cutoff of 570 eV (around which the plane waves fade out), a 2×2 mesh of k-points shifted from Γ by 0.5 and 0.5 of a step, Gaussian smearing of 0.02 eV and a dipole correction. Each gas is one molecule in a box, at the same cutoff. Structures were converged on r²SCAN+rVV10's own forces, to 0.03 eV/Å unless a doubt says otherwise, by our optimiser, in which a learned potential only chooses the next point. Each energy is then a single point with a search for lower electronic states, magnetic ones included. The values in HSE06-D3(BJ), rev-vdW-DF2, RPBE and ωB97M-V are such single points on r²SCAN+rVV10's structures, and not those methods' own minima or saddles. RPBE has no dispersion term, so can put a state that dispersion binds, as it does a large adsorbed molecule, far too high.", "search": "Each changed surface was searched with the potential PET-MAD-S 1.6, learned from r²SCAN without spin, with D3(BJ) added, in 144 to 576 relaxations from random starts, short hot dynamics, ligands placed anew and hops of anions. Only forms in which every ligand is whole and bonded to the reacting atom, and no other metal atom has moved by over 1.6 Å, were counted. Those counts include a deeper search, from new starts and with more moves of anions, for the surface without its In atom and 3 F. The vacancy was also searched without the limit on moves, which gained 0.1 eV at most. Molecules' shapes and spins were searched with the learned potential OrbMol-v2. DFT relaxed the lowest one or few of each, and its own lowest is given. A lower form may exist."}, "known_errors": ["This sort missed our check against the temperatures at which chlorosilanes and TiCl₄ begin to etch fluoride powders, which tests only an order. Over 17 cases, the energy of an atom's whole removal from one flat face in r²SCAN+rVV10 put 28 of 38 like pairs (74%) in the measured order, where the mark was 75% and chance gives 50%. Those cases rest on seven slabs, and no other ligand or sort of surface was tested.", "A search with twice the effort and another seed led DFT to a form of one of the changed surfaces over 0.1 eV lower in 11 of 46 repeated cases (by up to 1.33 eV). Those repeats were made without any deeper search. On halides, slabs with 1.5 to 2.1 times the atoms changed 12 cases' energies by 0.076 eV on average (2.1% of their mean size), and by at most 0.22. VASP, on the same structures and where it found the same total moments, changed 26 cases' energies by 0.035 eV on average (1.3% of their mean size), and by at most 0.18. A finer k-mesh changed 24 cases' energies by 0.007 eV on average (0.2% of their mean size), and by at most 0.08.", "With two or more ligands on the atom, one search alone can miss a far lower form. ", "Molecules and crystals passed our check of the changes between like cases, against measured or tabulated enthalpies, which include the vibrations that these energies lack. r²SCAN+rVV10's mean errors, with their shares of the enthalpies' mean size, were 0.17 eV (5%) for 19 sublimations of halides, 0.10 eV (9%) for 13 gaseous dimers and adducts, 0.31 eV (33%) for 9 gas reactions that each exchange two to four F for Cl (half of it from InF₃ alone) and 0.33 eV (35%) for 4 reactions that form gaseous acetylacetonates. In the first two groups its values mostly lie above the enthalpies. On r²SCAN+rVV10's structures the four shares were 4, 8, 50 and 52% in HSE06-D3(BJ); 11, 10, 39 and 46% in rev-vdW-DF2; 43, 42, 41 and 53% in RPBE; 4, 5, 35 and 24% in ωB97M-V.", "Energies are electronic ones, extrapolated to no smearing, with no zero-point, thermal or entropy terms and no spin–orbit coupling. They hold for this slab and coverage, and the slab's size wasn't varied for this case.", "These are differences between minima. No barrier was calculated, nor any decomposition of the ligands, and each gas is the one written molecule, though some would condense or form larger ones."], "values": [{"quantity": "energy to take up the last ligand from its acid", "definition": "[the starting surface] + NH₃ → [the surface with 1 NH₂ on its In atom and 1 F fewer] + HF", "eV": {"r²SCAN+rVV10": 0.61, "HSE06-D3(BJ)": 0.44, "rev-vdW-DF2": 0.49, "RPBE": 0.63, "ωB97M-V": 0.56}, "agreement": "The 4 methods with dispersion agree on the sign, and span 0.17 eV, or 28% of r²SCAN+rVV10's value. RPBE, without dispersion, has the same sign as r²SCAN+rVV10."}, {"quantity": "energy for the atom to leave with its ligands", "definition": "[the surface with 1 NH₂ on its In atom and 1 F fewer] → [the surface without its In atom and 3 F] + InF₂(NH₂)", "eV": {"r²SCAN+rVV10": 6.38, "HSE06-D3(BJ)": 5.99, "rev-vdW-DF2": 5.32, "RPBE": 3.59, "ωB97M-V": 6.42}, "agreement": "The 4 methods with dispersion agree on the sign, and span 1.10 eV, or 17% of r²SCAN+rVV10's value. RPBE, without dispersion, has the same sign as r²SCAN+rVV10."}, {"quantity": "energy for the atom to leave as its plain halide", "definition": "[the starting surface] → [the surface without its In atom and 3 F] + InF₃", "eV": {"r²SCAN+rVV10": 6.65, "HSE06-D3(BJ)": 6.17, "rev-vdW-DF2": 5.54, "RPBE": 3.88, "ωB97M-V": 6.68}, "agreement": "The 4 methods with dispersion agree on the sign, and span 1.14 eV, or 17% of r²SCAN+rVV10's value. RPBE, without dispersion, has the same sign as r²SCAN+rVV10."}, {"quantity": "energy of the whole removal from this site", "definition": "[the starting surface] + NH₃ → [the surface without its In atom and 3 F] + InF₂(NH₂) + HF", "eV": {"r²SCAN+rVV10": 6.99, "HSE06-D3(BJ)": 6.43, "rev-vdW-DF2": 5.82, "RPBE": 4.22, "ωB97M-V": 6.97}, "agreement": "The 4 methods with dispersion agree on the sign, and span 1.17 eV, or 17% of r²SCAN+rVV10's value. RPBE, without dispersion, has the same sign as r²SCAN+rVV10."}], "states": {"about": "All of these are r²SCAN+rVV10's, unless a key names another method. An atom's number is its place in the cell, and a bonded neighbour is any atom within about 1.3 times the sum of the covalent radii. A slab's gap and edges are those of the whole thin slab at its k-points, surface states and underside included, so they aren't the material's own. Those points omit Γ, so they can overstate even the slab's gap, and serve only to compare states. Where a molecule has no bound empty level, its LUMO is a state of its box. The dipole is the whole cell's, and is positive where its positive end is on top. Numbers differ from state to state. Positions are those of the reacting atom, its ligands and their bonded neighbours, or of the atoms around a vacancy, with the vacuum along +z.", "each": [{"state": "the starting surface", "formula": "In₄₈O₆₆F₁₂", "bonded_neighbours_Å": {"In102": "O85 2.11, O86 2.11, O84 2.11, F122 2.22, F123 2.22, F121 2.22"}, "bonds_that_tie_it_to_the_surface_Å": {"In102": [2.11, 2.11, 2.11, 2.22, 2.22, 2.22]}, "bader_charges_e": {"In102": 2.03}, "gap_eV": {"r²SCAN+rVV10": 1.99, "HSE06-D3(BJ)": 2.96}, "band_edges_from_the_vacuum_eV": {"r²SCAN+rVV10": {"highest_filled": -7.25, "lowest_empty": -5.26}, "HSE06-D3(BJ)": {"highest_filled": -7.94, "lowest_empty": -4.98}}, "dipole_e_Å": 0.04, "positions_Å": "O84 15.99 0.97 12.30; O85 14.33 -1.93 12.30; O86 12.65 0.96 12.30; In102 14.32 0.00 13.16; F121 14.38 1.89 14.32; F122 12.66 -0.89 14.32; F123 15.92 -0.99 14.32"}, {"state": "the surface with 1 NH₂ on its In atom and 1 F fewer", "formula": "In₄₈NH₂O₆₆F₁₁", "other_starts_relaxed_by_dft_lie_higher_by_eV": [0.28, 0.33], "bonded_neighbours_Å": {"In102": "O84 2.12, O86 2.13, O85 2.14, N126 2.22, F122 2.28, F121 2.30"}, "bonds_that_tie_it_to_the_surface_Å": {"In102": [2.12, 2.13, 2.14, 2.28, 2.3]}, "ligands'_bonds_to_metal_atoms_Å": ["NH₂: N126–In102 2.22, N126–In111 2.23"], "rise_from_its_starting_place_Å": 0.09, "bader_charges_e": {"In102": 1.95, "N126": -1.26, "sum over the ligands": -0.5}, "gap_eV": {"r²SCAN+rVV10": 1.97, "HSE06-D3(BJ)": 2.93}, "band_edges_from_the_vacuum_eV": {"r²SCAN+rVV10": {"highest_filled": -6.95, "lowest_empty": -4.99}, "HSE06-D3(BJ)": {"highest_filled": -7.64, "lowest_empty": -4.7}}, "dipole_e_Å": 0.3, "positions_Å": "O84 15.94 0.92 12.34; O85 14.26 -1.94 12.33; O86 12.66 1.00 12.27; In102 14.26 0.00 13.25; In111 10.87 0.19 13.53; F121 14.38 2.01 14.36; F122 15.96 -1.05 14.35; N126 12.66 -0.36 14.74; H127 12.78 0.36 15.45; H128 12.64 -1.23 15.27"}, {"state": "NH₃", "formula": "NH₃", "bonded_neighbours_Å": {"H1": "N2 1.01"}, "bader_charges_e": {"H1": 0.35, "N2": -1.05}}, {"state": "HF", "formula": "HF", "bonded_neighbours_Å": {"H1": "F2 0.92"}, "bader_charges_e": {"H1": 0.72, "F2": -0.72}}, {"state": "the surface without its In atom and 3 F", "formula": "In₄₇O₆₆F₉", "other_starts_relaxed_by_dft_lie_higher_by_eV": [0.38, 0.4, 0.47], "bonded_neighbours_Å": {"O86": "In110 2.06, In61 2.08, In100 2.13", "O85": "In109 2.06, In59 2.08, In101 2.13", "O84": "In108 2.06, In60 2.08, In99 2.13", "F120": "In110 2.12, In101 2.21", "F121": "In109 2.12, In99 2.21", "In110": "O86 2.06, O92 2.15, O89 2.15, O117 2.16, F120 2.12", "In109": "O85 2.06, O91 2.15, O88 2.15, O119 2.16, F121 2.12", "In108": "O84 2.06, O90 2.15, O87 2.15, O118 2.16, F122 2.12"}, "gap_eV": {"r²SCAN+rVV10": 1.71, "HSE06-D3(BJ)": 2.71}, "dipole_e_Å": 0.43, "positions_Å": "O84 16.06 0.93 12.23; O85 14.26 -1.97 12.23; O86 12.65 1.04 12.23; In108 16.14 2.71 13.27; In109 15.75 -2.93 13.27; In110 11.07 0.22 13.27; F120 12.13 -1.15 14.48; F121 16.41 -1.32 14.48"}, {"state": "InF₂(NH₂)", "formula": "InNH₂F₂", "bonded_neighbours_Å": {"In1": "F2 1.94, F3 1.94, N4 2.01"}, "bader_charges_e": {"In1": 1.85, "F2": -0.71, "F3": -0.71, "N4": -1.19}, "homo_lumo_gap_eV": {"r²SCAN+rVV10": 4.36, "HSE06-D3(BJ)": 5.32}, "positions_Å": "In1 8.08 8.67 7.95; F2 8.10 9.71 9.58; F3 8.53 9.77 6.43; N4 7.41 6.78 7.82; H5 7.81 6.27 7.04; H6 7.59 6.24 8.66"}, {"state": "InF₃", "formula": "InF₃", "bonded_neighbours_Å": {"In1": "F4 1.92, F3 1.92, F2 1.92"}, "bader_charges_e": {"In1": 2.05, "F4": -0.68}}]}, "run_times": ["r²SCAN+rVV10 relaxation in our DFT code, with the learned potential PET-MAD choosing the steps, 12 runs (122 to 128 atoms): 87 to 359 s each on 16 vCPUs (AMD EPYC, Intel Xeon).", "r²SCAN+rVV10 single point in our DFT code, with a search for lower electronic states, 12 runs (122 to 128 atoms): 194 to 399 s each on 16 vCPUs (AMD EPYC, Intel Xeon 6975P-C).", "search for low forms with the learned potential PET-MAD and D3(BJ), 5 runs (122 to 128 atoms): 1,251 to 3,901 s each on 16 vCPUs (AMD EPYC, Intel Xeon).", "search for low forms with the learned potential PET-MAD and D3(BJ) (126 atoms): 1,986 s on 32 vCPUs (AMD EPYC).", "rev-vdW-DF2 single point in our DFT code, with a search for lower electronic states, 4 runs (122 to 128 atoms): 163 to 391 s each on 16 vCPUs (AMD EPYC, AMD EPYC 9755).", "RPBE single point in our DFT code, with a search for lower electronic states, 4 runs (122 to 128 atoms): 143 to 334 s each on 16 vCPUs (AMD EPYC, AMD EPYC 9755).", "HSE06-D3(BJ) single point in our DFT code, with a search for lower electronic states, 2 runs (122 to 126 atoms): 30 to 31 s each on one H200.", "ωB97M-V single point in our DFT code, with a search for lower electronic states, 2 runs (122 to 126 atoms): 99 to 112 s each on one H200.", "HSE06-D3(BJ) single point in our DFT code, with a search for lower electronic states (128 atoms): 1,246 s on 32 vCPUs (AMD EPYC 9755).", "ωB97M-V single point in our DFT code, with a search for lower electronic states (128 atoms): 5,162 s on 32 vCPUs (AMD EPYC 9755).", "search for a molecule's low forms with the learned potential OrbMol-v2, 4 runs (2 to 6 atoms): 13 to 20 s each on 8 vCPUs (AMD EPYC).", "r²SCAN+rVV10 relaxation of a molecule in our DFT code, with the learned potential OrbMol-v2 choosing the steps, 4 runs (2 to 6 atoms): 12 to 25 s each on 16 vCPUs (AMD EPYC, Intel Xeon).", "r²SCAN+rVV10 single point of a molecule in our DFT code, with a search for lower electronic states, 4 runs (2 to 6 atoms): 32 to 130 s each on 8 vCPUs (AMD EPYC, Intel Xeon).", "rev-vdW-DF2 single point of a molecule in our DFT code, with a search for lower electronic states, 4 runs (2 to 6 atoms): 18 to 50 s each on 8 vCPUs (AMD EPYC, AMD EPYC 9755, Intel Xeon).", "RPBE single point of a molecule in our DFT code, with a search for lower electronic states, 4 runs (2 to 6 atoms): 9 to 47 s each on 8 vCPUs (AMD EPYC, Intel Xeon).", "HSE06-D3(BJ) single point of a molecule in our DFT code, with a search for lower electronic states, 4 runs (2 to 6 atoms): 19 to 108 s each on 8 vCPUs (AMD EPYC, Intel Xeon).", "ωB97M-V single point of a molecule in our DFT code, with a search for lower electronic states, 3 runs (2 to 4 atoms): 58 to 191 s each on 8 vCPUs (AMD EPYC, Intel Xeon).", "HSE06-D3(BJ) single point in our DFT code, with a search for lower electronic states (122 atoms): 34 s on one H100.", "ωB97M-V single point in our DFT code, with a search for lower electronic states (122 atoms): 114 s on one H100.", "a run of our DFT code that needed more memory (6 atoms): 151 s on 8 vCPUs (Intel Xeon).", "ωB97M-V single point of a molecule in our DFT code, with a search for lower electronic states (6 atoms): 17 s on one H100."]}